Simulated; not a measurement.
{"series": "Selective deposition: Si(OH)(OtBu)₃ [tris(tert-butoxy)(hydroxy)silane], after BuSH [butanethiol], on two surfaces. The first is each member in turn, and the second is amorphous SiO₂ with 4.1 OH per nm²", "what_changes": "the first surface", "about": "These values are gathered from the members' own records, and the series may have further members that aren't given here. A pair of members is compared in the methods that have both. The methods disagree on it if two put it in opposite orders, each by more than any stated margin, and it's otherwise too close to tell if one is within that margin. Signs are counted likewise. A percentage is null where the mean size is within the margin. Agreement between methods doesn't show that they're right.", "quantities": [{"quantity": "the inhibitor's binding energy on the first clean surface less that on the second, in eV, which is negative where the first binds it more strongly", "methods_and_checks": ["Plane-wave PAW DFT, on periodic slabs. Learned potentials quenched any glass and proposed the poses and paths, and r²SCAN+rVV10 refined the lowest, so it gives the structures, bond lengths and charges. The other functionals' energies are single points on those structures, with hybrids only where the slab has a gap. A lower pose or path may exist, and only a few sorts of first reaction were searched. This method's transition states missed our check against measurements: r²SCAN+rVV10 put 18 of 19, mostly of small molecules on silicon and metals, lower against the gas than experiments do, and was off by 0.38 eV on average (76% of their mean size, or 3.7 decades in a rate at 250 °C), and rev-vdW-DF2 by 0.30 eV (59%). A second check judged r²SCAN+rVV10's mean errors by pass marks that we fixed beforehand. Its measurements are mostly of small molecules, and its desorptions mostly of weakly bound ones, near 200 K. The 55 free-energy barriers to desorption from metals were 22% off, mostly too high, which passes, but is no better than guessing one value for all (rev-vdW-DF2 was 30% off, mostly too low, and misses). Without Au and Ag r²SCAN+rVV10's error is 32%, which would miss. The 31 on bare oxides and graphite were 18% off, which passes (rev-vdW-DF2 was 29% off, and misses). The 20 prefactors of desorption were 1.5 decades off, mostly too high, which only just passes, but is no better than guessing one value for all. The 16 free-energy barriers to a first reaction on metals were 26% off, mostly too low, which misses (rev-vdW-DF2 was 26% off, mostly too low, and misses). The 14 free-energy barriers to a layer's decomposition on metals were 51% off, mostly too high, which misses, and is no better than guessing one value for all (rev-vdW-DF2 was 50% off, and misses). The worst was four times too high, in a perfect layer that left its fragments no free site, and 3 more layers gave no value. The 10 chances that a precursor reacts at a collision were 4.2 decades off, too high in 8, which misses, and is no better than guessing one value for all (rev-vdW-DF2 was 4.0 decades off, too high in 8, and misses). About half of those references are our estimates from the dose that saturates a face, whereas the calculation is for its best site. The 12 chances that H₂ or CH₄ reacts at a collision with a metal were 1.6 decades off, too high in 12, which passes (rev-vdW-DF2 was 1.0 decades off, too high in 10, and passes). The 43 full layers' densities were 27% off, which misses. On metals the outcome was right for 42 of 43 molecules that react on heating, and 18 of 27 that leave whole, which misses. Another 5 of its slowest cases hadn't ended. No rate was checked for a precursor of Mo, Ru or Hf, on a native oxide, or for any precursor on a layer. These are calculated steps on ideal slabs, and no forecast of whether or where a film grows, even where the methods agree. A rule that we built on such steps called 22 of 50 published cases of selective deposition rightly (44%), where always saying “no selectivity” gets 25."], "members": [{"member": "bare Cu(111)", "r²SCAN+rVV10": -0.2, "rev-vdW-DF2": -0.01, "optB88-vdW": 0.15}, {"member": "bare Mo(110)", "r²SCAN+rVV10": -1.11, "rev-vdW-DF2": -0.96, "optB88-vdW": -0.7}, {"member": "bare Ru(0001)", "r²SCAN+rVV10": -1.14, "rev-vdW-DF2": -0.87, "optB88-vdW": -0.57}, {"member": "bare W(110)", "r²SCAN+rVV10": -1.22, "rev-vdW-DF2": -0.97, "optB88-vdW": -0.68}], "agreement": {"margin": 0.05, "all methods": {"on_each_member's_sign": {"agree": 3, "disagree": 1}, "on_each_pair's_order": {"agree": 4, "disagree": 0, "too_close_to_tell": 2}}, "rev-vdW-DF2 against r²SCAN+rVV10": {"on_each_member's_sign": {"agree": 3, "disagree": 0, "too_close_to_tell": 1}, "on_each_pair's_order": {"agree": 4, "disagree": 0, "too_close_to_tell": 2}, "mean_difference": 0.215, "mean_absolute_difference_as_percent_of_the_mean_size": 23.4, "mean_absolute_difference_in_changes_between_members_as_percent_of_their_mean_size": 13.6}, "optB88-vdW against r²SCAN+rVV10": {"on_each_member's_sign": {"agree": 3, "disagree": 1}, "on_each_pair's_order": {"agree": 4, "disagree": 0, "too_close_to_tell": 2}, "mean_difference": 0.468, "mean_absolute_difference_as_percent_of_the_mean_size": 51.0, "mean_absolute_difference_in_changes_between_members_as_percent_of_their_mean_size": 25.6}}}]}